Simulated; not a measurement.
{"formula": "FeNi2Zn", "space_group": "Pmmm", "property": "relaxed structure and formation energy", "method": {"name": "r²SCAN", "program": "dft", "known_error": "On magnetic metals in our tests, it missed measured formation enthalpies by 0.08 eV per atom and volumes by 2% on average. Its competing phases and elements may have used any of our builds. Put on one zero, their energies agreed within 0.13 meV per atom in nine of ten, but about one magnetic run in fifty ended in another state."}, "notes": ["A learned potential took the relaxation's first steps, and DFT finished it. No distortion of lower symmetry was looked for, except any that an order of spins or orbitals brings, so the crystal may be unstable against one.", "The hull is built from a list of measured and predicted phases of these elements, in the same method. Most of those were relaxed by a learned potential and then loosely by DFT, which in a few left the potential's cell as it was.", "In our tests the cohesive energies of 22 transition metals missed by 0.4 eV per atom on average, and a compound carries its elements' errors in proportion.", "The states at the Fermi level are averaged over about 0.1 eV.", "The formation energy is relative to ferromagnetic bcc Fe, ferromagnetic fcc Ni and hcp Zn.", "r²SCAN puts the magnetic metals Cr, Fe and Co too low in energy beside many of their compounds, so one that has been made can seem unstable, most of all where that element is among its competing phases. In our tests, the formation energies of CoSb, Co₂P, Zr₂Co, HfCo₂, FeGe, FeSi and Cr₃Si lay about 0.1 to 0.2 eV per atom above measured ones, but those of Pt's alloys with Cr or Fe (CrPt₃, FePt, FePt₃ and Fe₃Pt) lay about as far below.", "r²SCAN can give a metal moments that are too large, or that the real one lacks, and can choose the wrong order."], "caution": "Some of these results are doubtful; see the notes after them.", "structure": {"cell": {"a": 2.594, "b": 3.338, "c": 5.298}, "sites": [["Fe", "1a", 0, 0, 0], ["Ni", "2t", 0.5, 0.5, 0.2444], ["Zn", "1c", 0, 0, 0.5]], "relaxed_in": "r²SCAN", "before_relaxation": {"source": "a calculated one from the Alexandria database", "space_group": "Pmmm", "cell": {"a": 2.601, "b": 3.425, "c": 5.28}, "sites": [["Fe", "1a", 0, 0, 0], ["Ni", "2t", 0.5, 0.5, 0.2426], ["Zn", "1c", 0, 0, 0.5]]}}, "values": {"formation_energy_eV_per_atom": -0.145, "energy_above_hull_meV_per_atom": 34, "cohesive_energy_eV_per_atom": 4.01, "band_gap_eV": 0.0, "states_at_fermi_level_per_eV_per_atom": 0.52, "unenhanced_sommerfeld_coefficient_mJ_per_K2_per_mol_of_atoms": 1.22, "density_g_per_cm3": 8.64, "volume_Å3_per_atom": 11.47, "magnetic_order": "ferromagnetic", "kind_of_order_is_decided_in_this_method": false, "net_moment_μB_per_formula_unit": 4.03, "dimensions_of_bonding": 3, "is_polar": false, "nearest_neighbours_Å": {"Fe–Ni": 2.48, "Ni–Zn": 2.51}, "neighbours": {"Fe": "8 Ni at 2.48 Å, 2 Fe at 2.59 Å and 2 Zn at 2.65 Å [cuboctahedron]", "Ni": "4 Fe at 2.48 Å, 4 Zn at 2.51 Å and 4 Ni (3 at 2.59 and 1 at 2.71 Å) [cuboctahedron]", "Zn": "8 Ni at 2.51 Å, 2 Zn at 2.59 Å and 2 Fe at 2.65 Å [cuboctahedron]"}, "lowest_mixture_of_other_formulas": [{"formula": "FeNi", "space_group": "P4/mmm", "share_of_atoms": 0.5, "formation_energy_eV_per_atom": -0.105, "structure_is_from": "the Materials Project"}, {"formula": "NiZn", "space_group": "P4/mmm", "share_of_atoms": 0.5, "formation_energy_eV_per_atom": -0.254, "structure_is_from": "the Materials Project"}], "energy_above_that_mixture_meV_per_atom": 34}, "notes_on_the_results": {"notes": ["Another structure of this formula, one from Alexandria in space group P4/mmm, lies 7 meV per atom below the crystal. That structure has a formation energy of −0.152 eV per atom and 11.4 Å³ per atom, and is listed with 4 atoms in its primitive cell. On its own mesh of k-points, that structure's gap is zero in r²SCAN.", "The magnetic order is undecided, since the lowest states are too close to rank with confidence."]}, "run_times": {"relaxation_and_ground_state": ["The learned potential PET-OMat, first guess at the structure, which DFT may not use (4 atoms): 14 s on 4 vCPUs (Intel Xeon).", "r²SCAN single point, 14 runs: from 7 s (4 atoms, 700 k-points, light settings) to 17 s (8 atoms, 384 k-points, spin-polarised, light settings) on 4 vCPUs (Intel Xeon), summing to 2.9 min.", "r²SCAN single point, 3 runs (spin-polarised): from 17 s (16 atoms, 192 k-points, light settings) to 39 s (16 atoms, 180 k-points, light settings) on 16 vCPUs (Intel Xeon), summing to 80 s.", "r²SCAN relaxation, 6 runs (spin-polarised): from 13 s (4 atoms, 800 k-points, 7 steps) to 48 s (8 atoms, 400 k-points, 13 steps) on 16 vCPUs, summing to 2.5 min.", "r²SCAN single point with band energies (4 atoms, 4,560 k-points, bands at 705 k-points, spin-polarised): 9 s on 16 vCPUs (AMD EPYC).", "Together these used 75 vCPU-minutes."]}}